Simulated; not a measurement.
{"series": "Sn on Ga in GaN", "what_changes": "the dopant's concentration, and with it the shape of its ordered array", "about": "These values are gathered from the members' own records, and the series may have further members that aren't given here. A pair of members is compared in the methods that have both. The methods disagree on it if two put it in opposite orders, each by more than any stated margin, and it's otherwise too close to tell if one is within that margin. Signs are counted likewise. A percentage is null where the mean size is within the margin. Agreement between methods doesn't show that they're right.", "quantities": [{"quantity": "free electrons for each dopant, with holes negative", "methods_and_checks": ["Plane-wave PAW calculations in VASP 6.6.1 (our patched build) of ordered supercells with the undoped lattice, on r²SCAN's structures (with rVV10 in a layered host), with no spin–orbit coupling. Our own script unfolds their bands onto the host's."], "members": [{"member": "1.39% of the Ga sites (6.1×10²⁰ cm⁻³)", "r²SCAN": 1.0, "TASK": 1.0, "LAK": 1.0}, {"member": "2.08% of the Ga sites (9.2×10²⁰ cm⁻³)", "HSE06": 1.0, "r²SCAN": 1.0, "TASK": 1.0, "LAK": 1.0}, {"member": "2.78% of the Ga sites (1.2×10²¹ cm⁻³)", "HSE06": 1.0, "r²SCAN": 1.0, "TASK": 1.0, "LAK": 1.0}, {"member": "6.25% of the Ga sites (2.7×10²¹ cm⁻³)", "note": "In HSE06, r²SCAN, TASK and LAK its effect on the Fermi level is uncertain. In TASK it mixes so much with the band that its mass is rough.", "HSE06": 1.0, "r²SCAN": 1.0, "TASK": 1.0, "LAK": 1.0}], "agreement": {"margin": 0.15, "all methods": {"on_each_member's_sign": {"agree": 4, "disagree": 0}, "on_each_pair's_order": {"agree": 0, "disagree": 0, "too_close_to_tell": 6}}, "TASK against r²SCAN": {"on_each_member's_sign": {"agree": 4, "disagree": 0}, "on_each_pair's_order": {"agree": 0, "disagree": 0, "too_close_to_tell": 6}, "mean_difference": 0.0, "mean_absolute_difference_as_percent_of_the_mean_size": 0.0, "mean_absolute_difference_in_changes_between_members_as_percent_of_their_mean_size": null}, "LAK against r²SCAN": {"on_each_member's_sign": {"agree": 4, "disagree": 0}, "on_each_pair's_order": {"agree": 0, "disagree": 0, "too_close_to_tell": 6}, "mean_difference": 0.0, "mean_absolute_difference_as_percent_of_the_mean_size": 0.0, "mean_absolute_difference_in_changes_between_members_as_percent_of_their_mean_size": null}, "HSE06 against r²SCAN": {"on_each_member's_sign": {"agree": 3, "disagree": 0}, "on_each_pair's_order": {"agree": 0, "disagree": 0, "too_close_to_tell": 3}, "mean_difference": 0.0, "mean_absolute_difference_as_percent_of_the_mean_size": 0.0, "mean_absolute_difference_in_changes_between_members_as_percent_of_their_mean_size": null}}}, {"quantity": "the change in the gap between the host's band edges, at the undoped lattice, in eV", "methods_and_checks": ["Plane-wave PAW calculations in VASP 6.6.1 (our patched build) of ordered supercells with the undoped lattice, on r²SCAN's structures (with rVV10 in a layered host), with no spin–orbit coupling. Our own script unfolds their bands onto the host's. None of these functionals has the carriers' dynamical screening, which narrows a real doped crystal's gap, and only the hybrid has part of their exchange. The gap's narrowing by carriers missed our check: for Si in β-Ga₂O₃ and Zn in GaAs, HSE06 gave only about 12% of that inferred from measurements, and the meta-GGAs about 5%. For 11 isovalent dopants in tetrahedral hosts and In₂O₃, HSE06's change of gap, with the lattice free, always had the measured sign, and a median error of 0.02 eV, or 18% (15 to 34% in the meta-GGAs). It missed our check on the differences between one host's dopants. The array's shape matters. For 147 dopants in two shapes of cell, scaled to one concentration, r²SCAN's change of gap differed by a median of 0.012 eV (28% of it), and for one in ten by over 0.04 eV, or more than its own size. The edges are the host's own, at Γ and at Γ, and each is the mean of any states that the dopant splits, at one k-point of the cell. Its own states, a split-off one or another valley may lie further into the gap."], "members": [{"member": "1.39% of the Ga sites (6.1×10²⁰ cm⁻³)", "r²SCAN": -0.071, "TASK": -0.099, "LAK": -0.074}, {"member": "2.08% of the Ga sites (9.2×10²⁰ cm⁻³)", "HSE06": -0.181, "r²SCAN": -0.096, "TASK": -0.129, "LAK": -0.1}, {"member": "2.78% of the Ga sites (1.2×10²¹ cm⁻³)", "HSE06": -0.231, "r²SCAN": -0.122, "TASK": -0.169, "LAK": -0.128}, {"member": "6.25% of the Ga sites (2.7×10²¹ cm⁻³)", "note": "In HSE06, r²SCAN, TASK and LAK its effect on the Fermi level is uncertain. In TASK it mixes so much with the band that its mass is rough.", "HSE06": -0.468, "r²SCAN": -0.251, "TASK": -0.344, "LAK": -0.267}], "agreement": {"margin": 0.01, "all methods": {"on_each_member's_sign": {"agree": 4, "disagree": 0}, "on_each_pair's_order": {"agree": 6, "disagree": 0}}, "TASK against r²SCAN": {"on_each_member's_sign": {"agree": 4, "disagree": 0}, "on_each_pair's_order": {"agree": 6, "disagree": 0}, "mean_difference": -0.0503, "mean_absolute_difference_as_percent_of_the_mean_size": 37.2, "mean_absolute_difference_in_changes_between_members_as_percent_of_their_mean_size": 36.9}, "LAK against r²SCAN": {"on_each_member's_sign": {"agree": 4, "disagree": 0}, "on_each_pair's_order": {"agree": 6, "disagree": 0}, "mean_difference": -0.00725, "mean_absolute_difference_as_percent_of_the_mean_size": 5.4, "mean_absolute_difference_in_changes_between_members_as_percent_of_their_mean_size": 7.2}, "HSE06 against r²SCAN": {"on_each_member's_sign": {"agree": 3, "disagree": 0}, "on_each_pair's_order": {"agree": 3, "disagree": 0}, "mean_difference": -0.137, "mean_absolute_difference_as_percent_of_the_mean_size": 87.6, "mean_absolute_difference_in_changes_between_members_as_percent_of_their_mean_size": 85.2}}}, {"quantity": "the change in the gap once the lattice is free, in eV", "methods_and_checks": ["Plane-wave PAW calculations in VASP 6.6.1 (our patched build) of ordered supercells with the undoped lattice, on r²SCAN's structures (with rVV10 in a layered host), with no spin–orbit coupling. Our own script unfolds their bands onto the host's. None of these functionals has the carriers' dynamical screening, which narrows a real doped crystal's gap, and only the hybrid has part of their exchange. The gap's narrowing by carriers missed our check: for Si in β-Ga₂O₃ and Zn in GaAs, HSE06 gave only about 12% of that inferred from measurements, and the meta-GGAs about 5%. For 11 isovalent dopants in tetrahedral hosts and In₂O₃, HSE06's change of gap, with the lattice free, always had the measured sign, and a median error of 0.02 eV, or 18% (15 to 34% in the meta-GGAs). It missed our check on the differences between one host's dopants. The array's shape matters. For 147 dopants in two shapes of cell, scaled to one concentration, r²SCAN's change of gap differed by a median of 0.012 eV (28% of it), and for one in ten by over 0.04 eV, or more than its own size. The edges are the host's own, at Γ and at Γ, and each is the mean of any states that the dopant splits, at one k-point of the cell. Its own states, a split-off one or another valley may lie further into the gap. To that is added the undoped host's change of gap, in r²SCAN, under the strain that would free the doped cell."], "members": [{"member": "1.39% of the Ga sites (6.1×10²⁰ cm⁻³)", "r²SCAN": -0.123, "TASK": -0.15, "LAK": -0.126}, {"member": "2.08% of the Ga sites (9.2×10²⁰ cm⁻³)", "HSE06": -0.257, "r²SCAN": -0.171, "TASK": -0.205, "LAK": -0.175}, {"member": "2.78% of the Ga sites (1.2×10²¹ cm⁻³)", "HSE06": -0.331, "r²SCAN": -0.221, "TASK": -0.269, "LAK": -0.227}, {"member": "6.25% of the Ga sites (2.7×10²¹ cm⁻³)", "note": "In HSE06, r²SCAN, TASK and LAK its effect on the Fermi level is uncertain. In TASK it mixes so much with the band that its mass is rough.", "HSE06": -0.688, "r²SCAN": -0.471, "TASK": -0.565, "LAK": -0.487}], "agreement": {"margin": 0.01, "all methods": {"on_each_member's_sign": {"agree": 4, "disagree": 0}, "on_each_pair's_order": {"agree": 6, "disagree": 0}}, "TASK against r²SCAN": {"on_each_member's_sign": {"agree": 4, "disagree": 0}, "on_each_pair's_order": {"agree": 6, "disagree": 0}, "mean_difference": -0.0507, "mean_absolute_difference_as_percent_of_the_mean_size": 20.6, "mean_absolute_difference_in_changes_between_members_as_percent_of_their_mean_size": 19.7}, "LAK against r²SCAN": {"on_each_member's_sign": {"agree": 4, "disagree": 0}, "on_each_pair's_order": {"agree": 6, "disagree": 0}, "mean_difference": -0.00725, "mean_absolute_difference_as_percent_of_the_mean_size": 2.9, "mean_absolute_difference_in_changes_between_members_as_percent_of_their_mean_size": 3.7}, "HSE06 against r²SCAN": {"on_each_member's_sign": {"agree": 3, "disagree": 0}, "on_each_pair's_order": {"agree": 3, "disagree": 0}, "mean_difference": -0.138, "mean_absolute_difference_as_percent_of_the_mean_size": 47.9, "mean_absolute_difference_in_changes_between_members_as_percent_of_their_mean_size": 43.7}}}, {"quantity": "the Fermi level's depth into the conduction band, in eV", "methods_and_checks": ["Plane-wave PAW calculations in VASP 6.6.1 (our patched build) of ordered supercells with the undoped lattice, on r²SCAN's structures (with rVV10 in a layered host), with no spin–orbit coupling. Our own script unfolds their bands onto the host's. The rise of the absorption edge, or of the Fermi level over the valence edge, missed our check: for 10 donors in oxides and GaN, HSE06's was always above the measured one, by a median of 0.24 eV, or 82%, and the meta-GGAs' by 0.23 to 0.29 eV. It had the right order in 39 of the 41 pairs of one lab's samples that differ by over 0.05 eV. Between two shapes of cell, for 120 donors and acceptors in r²SCAN, the dopant's effect on the Fermi level differed by a median of 0.006 eV (2% of its depth), and for one in ten by over 0.04 eV (9%). Its effect on the mass differed by under 4% of the mass for nine in ten."], "members": [{"member": "1.39% of the Ga sites (6.1×10²⁰ cm⁻³)", "r²SCAN": 0.927, "TASK": 0.883, "LAK": 0.886}, {"member": "2.08% of the Ga sites (9.2×10²⁰ cm⁻³)", "HSE06": 1.109, "r²SCAN": 1.106, "TASK": 1.056, "LAK": 1.064}, {"member": "2.78% of the Ga sites (1.2×10²¹ cm⁻³)", "HSE06": 1.269, "r²SCAN": 1.256, "TASK": 1.207, "LAK": 1.212}, {"member": "6.25% of the Ga sites (2.7×10²¹ cm⁻³)", "note": "In HSE06, r²SCAN, TASK and LAK its effect on the Fermi level is uncertain. In TASK it mixes so much with the band that its mass is rough.", "HSE06": 1.799, "r²SCAN": 1.733, "TASK": 1.699, "LAK": 1.693}], "agreement": {"margin": 0.03, "all methods": {"on_each_member's_sign": {"agree": 4, "disagree": 0}, "on_each_pair's_order": {"agree": 6, "disagree": 0}}, "TASK against r²SCAN": {"on_each_member's_sign": {"agree": 4, "disagree": 0}, "on_each_pair's_order": {"agree": 6, "disagree": 0}, "mean_difference": -0.0443, "mean_absolute_difference_as_percent_of_the_mean_size": 3.5, "mean_absolute_difference_in_changes_between_members_as_percent_of_their_mean_size": 2.1}, "LAK against r²SCAN": {"on_each_member's_sign": {"agree": 4, "disagree": 0}, "on_each_pair's_order": {"agree": 6, "disagree": 0}, "mean_difference": -0.0418, "mean_absolute_difference_as_percent_of_the_mean_size": 3.3, "mean_absolute_difference_in_changes_between_members_as_percent_of_their_mean_size": 0.5}, "HSE06 against r²SCAN": {"on_each_member's_sign": {"agree": 3, "disagree": 0}, "on_each_pair's_order": {"agree": 3, "disagree": 0}, "mean_difference": 0.0273, "mean_absolute_difference_as_percent_of_the_mean_size": 2.0, "mean_absolute_difference_in_changes_between_members_as_percent_of_their_mean_size": 10.0}}}, {"quantity": "the electrons' optical mass, in free electron masses", "methods_and_checks": ["Plane-wave PAW calculations in VASP 6.6.1 (our patched build) of ordered supercells with the undoped lattice, on r²SCAN's structures (with rVV10 in a layered host), with no spin–orbit coupling. Our own script unfolds their bands onto the host's. The masses missed our check against measured plasma energies: for 10 pairs of host and dopant, HSE06's median error was 32%, and the meta-GGAs' 19 to 34%. In HSE06, Mo in In₂O₃ got no mass, and counts as a miss. P in Ge was within 1%, Sn in In₂O₃ about 10% too light, C in GaAs 45% too heavy, and Nb in SrTiO₃ 65% too light. Two labs' masses for Al in ZnO themselves differ by a factor of 1.8. Between two shapes of cell, for 120 donors and acceptors in r²SCAN, the dopant's effect on the Fermi level differed by a median of 0.006 eV (2% of its depth), and for one in ten by over 0.04 eV (9%). Its effect on the mass differed by under 4% of the mass for nine in ten."], "members": [{"member": "1.39% of the Ga sites (6.1×10²⁰ cm⁻³)", "r²SCAN": 0.389, "TASK": 0.391, "LAK": 0.392}, {"member": "2.08% of the Ga sites (9.2×10²⁰ cm⁻³)", "HSE06": 0.418, "r²SCAN": 0.443, "TASK": 0.44, "LAK": 0.442}, {"member": "2.78% of the Ga sites (1.2×10²¹ cm⁻³)", "HSE06": 0.466, "r²SCAN": 0.497, "TASK": 0.493, "LAK": 0.495}, {"member": "6.25% of the Ga sites (2.7×10²¹ cm⁻³)", "note": "In HSE06, r²SCAN, TASK and LAK its effect on the Fermi level is uncertain. In TASK it mixes so much with the band that its mass is rough.", "HSE06": 0.667, "r²SCAN": 0.727, "TASK": 0.713, "LAK": 0.715}], "agreement": {"margin": 0.05, "all methods": {"on_each_member's_sign": {"agree": 4, "disagree": 0}, "on_each_pair's_order": {"agree": 4, "disagree": 0, "too_close_to_tell": 2}}, "TASK against r²SCAN": {"on_each_member's_sign": {"agree": 4, "disagree": 0}, "on_each_pair's_order": {"agree": 5, "disagree": 0, "too_close_to_tell": 1}, "mean_difference": -0.00475, "mean_absolute_difference_as_percent_of_the_mean_size": 1.1, "mean_absolute_difference_in_changes_between_members_as_percent_of_their_mean_size": 4.6}, "LAK against r²SCAN": {"on_each_member's_sign": {"agree": 4, "disagree": 0}, "on_each_pair's_order": {"agree": 5, "disagree": 0, "too_close_to_tell": 1}, "mean_difference": -0.003, "mean_absolute_difference_as_percent_of_the_mean_size": 0.9, "mean_absolute_difference_in_changes_between_members_as_percent_of_their_mean_size": 4.3}, "HSE06 against r²SCAN": {"on_each_member's_sign": {"agree": 3, "disagree": 0}, "on_each_pair's_order": {"agree": 2, "disagree": 0, "too_close_to_tell": 1}, "mean_difference": -0.0387, "mean_absolute_difference_as_percent_of_the_mean_size": 7.0, "mean_absolute_difference_in_changes_between_members_as_percent_of_their_mean_size": 12.3}}}, {"quantity": "the electrons' optical mass over that of the undoped host's rigid bands with as many, less one, in %", "methods_and_checks": ["Plane-wave PAW calculations in VASP 6.6.1 (our patched build) of ordered supercells with the undoped lattice, on r²SCAN's structures (with rVV10 in a layered host), with no spin–orbit coupling. Our own script unfolds their bands onto the host's. Between two shapes of cell, for 120 donors and acceptors in r²SCAN, the dopant's effect on the Fermi level differed by a median of 0.006 eV (2% of its depth), and for one in ten by over 0.04 eV (9%). Its effect on the mass differed by under 4% of the mass for nine in ten."], "members": [{"member": "1.39% of the Ga sites (6.1×10²⁰ cm⁻³)", "r²SCAN": 5.0, "TASK": 8.0, "LAK": 5.0}, {"member": "2.08% of the Ga sites (9.2×10²⁰ cm⁻³)", "HSE06": 3.0, "r²SCAN": 6.0, "TASK": 8.0, "LAK": 5.0}, {"member": "2.78% of the Ga sites (1.2×10²¹ cm⁻³)", "HSE06": 5.0, "r²SCAN": 8.0, "TASK": 11.0, "LAK": 8.0}, {"member": "6.25% of the Ga sites (2.7×10²¹ cm⁻³)", "note": "In HSE06, r²SCAN, TASK and LAK its effect on the Fermi level is uncertain. In TASK it mixes so much with the band that its mass is rough.", "HSE06": 9.0, "r²SCAN": 14.0, "TASK": 18.0, "LAK": 14.0}], "agreement": {"margin": 8.0, "all methods": {"on_each_member's_sign": {"agree": 1, "disagree": 0, "too_close_to_tell": 3}, "on_each_pair's_order": {"agree": 1, "disagree": 0, "too_close_to_tell": 5}}, "TASK against r²SCAN": {"on_each_member's_sign": {"agree": 1, "disagree": 0, "too_close_to_tell": 3}, "on_each_pair's_order": {"agree": 1, "disagree": 0, "too_close_to_tell": 5}, "mean_difference": 3.0, "mean_absolute_difference_as_percent_of_the_mean_size": 36.4, "mean_absolute_difference_in_changes_between_members_as_percent_of_their_mean_size": null}, "LAK against r²SCAN": {"on_each_member's_sign": {"agree": 1, "disagree": 0, "too_close_to_tell": 3}, "on_each_pair's_order": {"agree": 1, "disagree": 0, "too_close_to_tell": 5}, "mean_difference": -0.25, "mean_absolute_difference_as_percent_of_the_mean_size": 3.0, "mean_absolute_difference_in_changes_between_members_as_percent_of_their_mean_size": null}, "HSE06 against r²SCAN": {"on_each_member's_sign": {"agree": 1, "disagree": 0, "too_close_to_tell": 2}, "on_each_pair's_order": {"agree": 0, "disagree": 0, "too_close_to_tell": 3}, "mean_difference": -3.67, "mean_absolute_difference_as_percent_of_the_mean_size": 39.3, "mean_absolute_difference_in_changes_between_members_as_percent_of_their_mean_size": null}}}, {"quantity": "the rise of the vertical absorption edge with electrons, at the undoped lattice, in eV", "methods_and_checks": ["Plane-wave PAW calculations in VASP 6.6.1 (our patched build) of ordered supercells with the undoped lattice, on r²SCAN's structures (with rVV10 in a layered host), with no spin–orbit coupling. Our own script unfolds their bands onto the host's. None of these functionals has the carriers' dynamical screening, which narrows a real doped crystal's gap, and only the hybrid has part of their exchange. The rise of the absorption edge, or of the Fermi level over the valence edge, missed our check: for 10 donors in oxides and GaN, HSE06's was always above the measured one, by a median of 0.24 eV, or 82%, and the meta-GGAs' by 0.23 to 0.29 eV. It had the right order in 39 of the 41 pairs of one lab's samples that differ by over 0.05 eV."], "members": [{"member": "1.39% of the Ga sites (6.1×10²⁰ cm⁻³)", "r²SCAN": 0.973, "TASK": 0.905, "LAK": 0.928}, {"member": "2.08% of the Ga sites (9.2×10²⁰ cm⁻³)", "HSE06": 1.089, "r²SCAN": 1.164, "TASK": 1.083, "LAK": 1.116}, {"member": "2.78% of the Ga sites (1.2×10²¹ cm⁻³)", "HSE06": 1.233, "r²SCAN": 1.319, "TASK": 1.227, "LAK": 1.269}, {"member": "6.25% of the Ga sites (2.7×10²¹ cm⁻³)", "note": "In HSE06, r²SCAN, TASK and LAK its effect on the Fermi level is uncertain. In TASK it mixes so much with the band that its mass is rough.", "HSE06": 1.667, "r²SCAN": 1.803, "TASK": 1.682, "LAK": 1.744}], "agreement": {"margin": 0.03, "all methods": {"on_each_member's_sign": {"agree": 4, "disagree": 0}, "on_each_pair's_order": {"agree": 6, "disagree": 0}}, "TASK against r²SCAN": {"on_each_member's_sign": {"agree": 4, "disagree": 0}, "on_each_pair's_order": {"agree": 6, "disagree": 0}, "mean_difference": -0.0905, "mean_absolute_difference_as_percent_of_the_mean_size": 6.9, "mean_absolute_difference_in_changes_between_members_as_percent_of_their_mean_size": 6.4}, "LAK against r²SCAN": {"on_each_member's_sign": {"agree": 4, "disagree": 0}, "on_each_pair's_order": {"agree": 6, "disagree": 0}, "mean_difference": -0.0505, "mean_absolute_difference_as_percent_of_the_mean_size": 3.8, "mean_absolute_difference_in_changes_between_members_as_percent_of_their_mean_size": 1.7}, "HSE06 against r²SCAN": {"on_each_member's_sign": {"agree": 3, "disagree": 0}, "on_each_pair's_order": {"agree": 3, "disagree": 0}, "mean_difference": -0.099, "mean_absolute_difference_as_percent_of_the_mean_size": 6.9, "mean_absolute_difference_in_changes_between_members_as_percent_of_their_mean_size": 9.5}}}, {"quantity": "the lattice's mean linear strain over the dopants' density, in Å³", "methods_and_checks": ["r²SCAN in VASP 6.6.1 (our patched build): the stress of an ordered supercell, relaxed at the undoped lattice, over the host's stiffness. Against measured lattices, for 17 dopants in Si, Ge, diamond, GaAs, GaSb and two oxides, the median error in the strain over the dopants' density was 0.25 Å³, or 9%, with every sign right, which passed our check. In those oxides, Nb's in SrTiO₃ was 1% too large, and Sn's in In₂O₃ 37% too small. It has no layered host."], "members": [{"member": "1.39% of the Ga sites (6.1×10²⁰ cm⁻³)", "r²SCAN": 3.86}, {"member": "2.08% of the Ga sites (9.2×10²⁰ cm⁻³)", "r²SCAN": 3.8}, {"member": "2.78% of the Ga sites (1.2×10²¹ cm⁻³)", "r²SCAN": 3.76}, {"member": "6.25% of the Ga sites (2.7×10²¹ cm⁻³)", "note": "In HSE06, r²SCAN, TASK and LAK its effect on the Fermi level is uncertain. In TASK it mixes so much with the band that its mass is rough.", "r²SCAN": 3.64}]}]}